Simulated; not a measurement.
{"formula": "Cs2CuVSe4", "space_group": "Fddd", "property": "effective masses", "method": {"name": "r²SCAN+rVV10 without spin–orbit coupling or phonons, as the bare bands' conductivity masses, averaged over each edge's carriers at 300 K", "program": "The DFT code and BoltzTraP2 26.3.1", "known_error": "In our tests against HSE06 with spin–orbit coupling, r²SCAN's mean masses were 8% off for the electrons of 12 semiconductors and 13% off for the holes of nine, which were mostly too light."}, "notes": ["A carrier's mass is the harmonic mean over directions.", "The distance to the next band is the least at one k-point, among the states within 0.1 eV of the edge.", "Coordinates of k are in the reciprocal axes of the conventional cell.", "The remaining notes are on the crystal's structure and ground state.", "r²SCAN+rVV10 puts Cu's and Ag's filled d levels too high, so such a compound's gap is typically 0.6 to 1.1 eV too narrow, and can close."], "structure": {"origin_choice": 2, "cell": {"a": 5.646, "b": 14.346, "c": 24.872}, "sites": [["Cs", "16g", 0.125, 0.125, 0.4455], ["Cu", "8a", 0.125, 0.125, 0.125], ["V", "8b", 0.125, 0.125, 0.625], ["Se", "32h", 0.1097, 0.2828, 0.9284]], "relaxed_in": "r²SCAN+rVV10", "starting_structure": "a calculated one, made by putting other elements into a structure from the Materials Project or the Crystallography Open Database and relaxing it with the learned potential PET-OMat"}, "values": {"electron_mass_mₑ": 2.9, "electron_masses_by_direction_mₑ": {"along a": 1.7, "along c": 4.4, "along b": 4.9}, "electron_density_of_states_mass_mₑ": 3.5, "effective_density_of_conduction_states_at_300_K_per_cm3": 1.7e+20, "conduction_bottom_at": "Γ", "distance_to_the_next_conduction_band_eV": 0.0, "hole_mass_mₑ": 1.9, "hole_masses_by_direction_mₑ": {"along a": 0.77, "along b": 4.2, "along c": 29}, "hole_density_of_states_mass_mₑ": 5.6, "effective_density_of_valence_states_at_300_K_per_cm3": 3.3e+20, "valence_top_at": "near k = (0.57, 0.08, 0.08)", "distance_to_the_next_valence_band_eV": 0.0}, "ground_state": {"method": "r²SCAN+rVV10", "program": "dft", "energy_above_hull_meV_per_atom": 0, "magnetic_order": "none"}, "run_times": {"this_property": ["r²SCAN+rVV10 single point with band energies, 5 runs (16 atoms, 20 k-points): from 16 s (bands at 37 k-points) to 58 s (bands at 320 k-points) on 16 vCPUs, summing to 2.9 min.", "r²SCAN+rVV10 single point with band energies (16 atoms, 20 k-points, bands at 1 k-point): 17 s on 4 vCPUs (Intel Xeon).", "BoltzTraP2, band interpolation and Boltzmann transport (16 atoms, 11 bands, 364 irreducible k-points): 5 s on 4 vCPUs (AMD EPYC).", "Together these used 47 vCPU-minutes."]}}